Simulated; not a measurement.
{"step": "CHCHCHCCH* → CHCHCCH* + CH*", "face": "hexagonal MoSi₂(10-11)", "about": "Part of a network of reactions for the thermal atomic layer deposition of MoSi2 on itself. The slab was cut from the crystal at rev-vdW-DF2's lattice (a = 4.612, c = 6.600 Å), and is 6.8 Å thick, with its lowest 45% of atoms held and Si outermost. In rev-vdW-DF2 it had the lowest surface energy, by only 0.7%, of 24 endings of 6 low-index faces that aren't polar, each in its smallest cell, at chemical potentials midway between those of the film's equilibria with its two neighbouring solids. In rev-vdW-DF2's tests of this slab with Cl, CO and an adatom, a finer k-mesh than the energies' moved an energy of adsorption by up to 0.02 eV (1.5%), a wider cell (where the site was the same) by 0.02 eV (1.3%), and more held layers by 0.03 eV (2.0%), where the percentages are of those energies' mean size. The solid MoSi2 of a cycle's reactions is the usual form, against which this one's static energy is +0.028 eV an atom in rev-vdW-DF2. The film is taken to be this form of the crystal, though it may grow in another, or be amorphous.", "method": "Plane-wave PAW DFT in our DFT code. rev-vdW-DF2 made the structures and vibrations, from starts that learned potentials proposed, and r²SCAN+rVV10, optB88-vdW and RPBE are single points on those structures. optB88-vdW is close kin to rev-vdW-DF2, so their agreement shows little, and RPBE has no dispersion, so it binds large fragments too weakly. A star marks what is adsorbed. Each fragment is alone in its cell on a clean face, where a film that grows is crowded and rough. Energies are electronic, with no zero-point energy unless they say so. The slab is Mo18Si42, with its lowest 27 atoms held, in a cell of 1.07 nm² by 22.5 Å, with a dipole correction. Its k-mesh is 2×2 shifted for structures and 3×3 for energies, which are extrapolated from a Gaussian smearing of 0.2 eV. Each energy had a search for lower electronic states. rev-vdW-DF2's also tested for a magnet, and the other methods have spin only where it found one. Wavenumbers are with the slab held still, so by the reduced mass the stretch of a bond to one of its atoms is too low, by up to about half where that atom is much the lighter. Reactants and products are each at their lowest found, and apart, from runs that aren't among those timed here. Atoms count as bonded within 1.22 times the sum of their covalent radii plus 0.1 Å, and hollows of different stacking aren't told apart.", "search": "The learned potential PET-MAD began 18 scans and 40 guesses with the bonds half made, and refined the lowest, which it also tried at 24 other places. Another learned potential climbed from 32 copies of the lowest tops. DFT tried 2 of the lowest paths, and a lower one may exist. Moves between sites and conformers are taken to be faster than the step. One calculator jumped between all these structures, which is the likely cause of any warning on its trajectory's energy.", "known_errors": ["Against 15 barriers of small molecules on Ru, Rh, Ir and NiAl, derived from measurements (three are those of functionals that match molecular beams, one of them RPBE), the mean absolute error was 0.41 eV (46% of the mean size) in rev-vdW-DF2, 0.50 (55%) in r²SCAN+rVV10, 0.35 (39%) in optB88-vdW and 0.16 (18%) in RPBE. On average rev-vdW-DF2 put the 7 from the gas 0.56 eV (77%) too low, the 5 splittings on the surface 0.29 eV (31%) too low and the 3 recombinations 0.28 eV (22%) too high. In rev-vdW-DF2, 29 differences between them of over 0.2 eV (0.87 on average) were 58% off, and 86% had the right sign. So rev-vdW-DF2 missed our pass mark (0.2 eV and 25%, with differences under 50% off and 85% right in sign). RPBE met it. Trends between faces are barely tested. No measured case had a halogen, a precursor or a large ligand, or was on Mo or a silicide.", "A random 162 steps were searched again on PET-MAD alone, about three times as hard and from another seed. In rev-vdW-DF2 its top was over 0.1 eV lower (about 14% of a typical barrier) in 24, and that much higher in 11. Only 10 of the lower ones were converged saddles that lead to the products, and those were at most 0.5 eV lower.", "As a test of the program alone, VASP made r²SCAN+rVV10 single points on the same structures for 1099 steps of smaller fragments without spin. Its barriers differed from our DFT code's by a mean 0.004 eV (0.6% of their mean size), and by at most 0.03."], "outcome": "The top is a saddle that was converged on DFT's forces, with a negative curvature along its mode. DFT relaxations from its two sides gave the structures before and after it. Those could stop at 0.05 eV/Å, so either may be a shelf and no true minimum.", "top_above_the_reactants_eV": {"rev-vdW-DF2": 1.35, "r²SCAN+rVV10": 1.41, "optB88-vdW": 1.34, "RPBE": 1.5, "range": "0.16 eV, 11% of their mean size (0.07 eV without RPBE)"}, "reaction_energy_eV": {"rev-vdW-DF2": -0.16, "r²SCAN+rVV10": -0.39, "optB88-vdW": -0.16, "RPBE": -0.21, "range": "0.23 eV, 100% of their mean size (0.23 eV without RPBE)", "signs": "agree"}, "rates": {"about": "By transition-state theory, at kT/h over the highest in free energy of the top and the two sides, with no tunnelling, diffusion or count of equivalent paths. Where two fragments meet, a constant is per site, and is to be multiplied by both coverages. The adsorbate's atoms vibrate harmonically on a rigid slab, with imaginary modes and those under 50 cm⁻¹ raised to that, which understates the entropy of what is loosely bound.", "°C": [200, 300, 400], "forward": {"rev-vdW-DF2_zero_point_change_to_the_top_eV": -0.1, "rev-vdW-DF2_prefactor_over_the_top_at_300_°C_per_s": "9.2e+12", "log10_rate_constant_per_s": {"rev-vdW-DF2": [-0.5, 2.0, 3.6], "r²SCAN+rVV10": [-1.1, 1.4, 3.2], "optB88-vdW": [-0.3, 2.1, 3.7], "RPBE": [-2.1, 0.6, 2.5], "range": [1.8, 1.5, 1.2], "range_without_RPBE": [0.8, 0.7, 0.5]}}, "backward": {"rev-vdW-DF2_zero_point_change_to_the_top_eV": -0.06, "rev-vdW-DF2_prefactor_over_the_top_at_300_°C_per_s": "8.5e+12", "log10_rate_constant_per_s": {"rev-vdW-DF2": [-2.5, 0.2, 2.1], "r²SCAN+rVV10": [-5.7, -2.4, -0.1], "optB88-vdW": [-2.5, 0.3, 2.2], "RPBE": [-4.7, -1.6, 0.6], "range": [3.2, 2.7, 2.3], "range_without_RPBE": [3.2, 2.7, 2.3]}}}, "in_rev-vdW-DF2": {"apart": {"CHCHCHCCH*": "C to 1 Mo and 1 Si (×2); C to 1 Mo (×2); C to 2 Si", "CH*": "C to 1 Mo and 3 Si", "CHCHCCH*": "C to 2 Si; C to 1 Mo and 1 Si (×2); C to 1 Mo"}, "along_the_path": {"before": {"eV_against_the_top_on_the_structures_mesh": -0.75, "parting_C6–C8_Å": 1.44, "bonded": "C to 2 Si; C to 1 Mo and 1 Si (×2); C to 1 Mo (×2)"}, "top": {"eV_against_the_top_on_the_structures_mesh": 0.0, "parting_C6–C8_Å": 1.96, "bonded": "C to 2 Si; C to 1 Mo and 1 Si (×2); C to 1 Mo; C to 1 Mo and 2 Si"}, "after": {"eV_against_the_top_on_the_structures_mesh": -1.12, "parting_C6–C8_Å": 2.77, "bonded": "C to 2 Si; C to 1 Mo and 1 Si (×2); C to 1 Mo and 2 Si"}}, "at_the_top": {"bonds_to_the_slab_Å": {"C1–Si(s)": [1.96, 1.97], "C3–Si(s)": [1.82], "C3–Mo(s)": [2.41], "C4–Mo(s)": [2.53], "C6–Si(s)": [2.13], "C6–Mo(s)": [2.33], "C8–Si(s)": [1.95, 2.05], "C8–Mo(s)": [2.18]}, "own_bonds_Å": {"C1–H2": 1.1, "C1–C3": 1.5, "C3–C4": 1.41, "C4–H5": 1.1, "C4–C6": 1.51, "C6–H7": 1.1, "C8–H9": 1.09}, "bader_charge_e": -3.72, "bader_charges_e": {"C1": -1.15, "H2": 0.05, "C3": -0.84, "C4": -0.12, "H5": 0.03, "C6": -0.56, "H7": 0.05, "C8": -1.28, "H9": 0.09}, "work_function_eV": {"clean": 5.07, "with_it": 4.26}, "d_band_centre_of_the_bonded_atoms_when_clean_eV": -0.19, "largest_move_of_a_slab_atom_Å": 0.42, "wavenumbers_cm-1": "476i 246 280 320 409 461 473 498 544 551 574 615 694 752 861 889 944 994 1019 1086 1122 1261 1382 2945 2954 2992 3040", "structure_Å": "C1 0.00 0.00 0.62; H2 0.54 -0.06 1.58; C3 -0.85 1.22 0.40; C4 -0.61 2.54 0.81; H5 0.22 2.67 1.52; C6 -1.53 3.75 0.75; H7 -1.82 4.09 1.75; C8 -0.18 5.16 0.59; H9 -0.03 5.25 1.67; Si(s) 1.11 -0.25 -0.98; Si(s) -0.96 -1.64 0.11; Mo(s) 0.15 2.16 -1.57; Si(s) -2.36 0.70 -0.50; Mo(s) -1.33 4.92 -1.25; Si(s) -3.50 3.47 0.00; Si(s) 1.19 4.35 -0.53; Si(s) -0.26 7.12 0.04"}}, "run_times": ["a search for a fragment's poses with the learned potential PET-MAD (69 atoms): 466 s on 16 vCPUs (AMD EPYC).", "a search for a step's saddles with the learned potential PET-MAD (69 atoms): 966 s on 16 vCPUs (Intel Xeon).", "rev-vdW-DF2 search for a saddle and its ends in our DFT code, with the learned potential PET-MAD choosing the steps (69 atoms): 282 s on 16 vCPUs (AMD EPYC).", "rev-vdW-DF2 relaxation of a slab in our DFT code (60 atoms): 35 s on 16 vCPUs (Intel Xeon).", "rev-vdW-DF2 single point on a slab in our DFT code, with a search for lower electronic states, 3 runs (60 to 69 atoms): 17 to 202 s each on 16 vCPUs (AMD EPYC, Intel Xeon).", "r²SCAN+rVV10 single point on a slab in our DFT code, with a search for lower electronic states, 2 runs (60 to 69 atoms): 61 to 93 s each on 16 vCPUs (AMD EPYC).", "optB88-vdW single point on a slab in our DFT code, with a search for lower electronic states, 2 runs (60 to 69 atoms): 33 to 101 s each on 16 vCPUs (AMD EPYC, Intel Xeon).", "RPBE single point on a slab in our DFT code, with a search for lower electronic states, 2 runs (60 to 69 atoms): 34 to 40 s each on 16 vCPUs (AMD EPYC, Intel Xeon).", "searches for saddles and their ends with a learned potential, and not DFT (69 atoms): 35 s on one shared H100.", "rev-vdW-DF2 force constants of an adsorbate by finite differences in our DFT code, 2 runs (69 atoms): 181 to 251 s each on 16 vCPUs (AMD EPYC, Intel Xeon)."]}